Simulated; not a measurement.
{"formula": "Ir2Ge3", "space_group": "R-3c", "property": "relaxed structure and formation energy", "method": {"name": "r²SCAN", "program": "our DFT code", "known_error": "On alloys and other crystals with few anions or none in our tests, it missed measured formation enthalpies by 0.05 eV per atom and volumes by 1.5% on average. Its competing phases and elements may have used one too. Put on one zero, their energies agreed within 0.13 meV per atom in nine of ten, but about one magnetic run in fifty ended in another state."}, "notes": ["A learned potential took the relaxation's first steps, and DFT finished it. No distortion of lower symmetry was looked for, except any that an order of spins or orbitals brings, so the crystal may be unstable against one.", "The values with spin–orbit coupling rest on a further run, with no atom moved. All the others leave it out. In our tests on six compounds, our DFT code and VASP differed by 0.01 eV per atom on average in the coupling's effect on the formation energy.", "The hull is built from a list of measured and predicted phases of these elements, in the same method. Most of those were relaxed by a learned potential and then loosely by DFT, which in a few left the potential's cell as it was.", "In our tests the cohesive energies of 22 transition metals missed by 0.4 eV per atom on average, and a compound carries its elements' errors in proportion.", "The states at the Fermi level are averaged over about 0.1 eV.", "The formation energy is relative to fcc Ir and diamond Ge.", "Our list of phases has no other structure of this formula, so none was compared."], "structure": {"cell": {"a": 6.153, "c": 16.484}, "sites": [["Ir", "12c", 0, 0, 0.1656], ["Ge", "18e", 0.3486, 0, 0.25]], "relaxed_in": "r²SCAN", "before_relaxation": {"source": "a calculated one from the Alexandria database", "space_group": "R-3c", "cell": {"a": 6.198, "c": 16.696}, "sites": [["Ir", "12c", 0, 0, 0.166], ["Ge", "18e", 0.349, 0, 0.25]]}}, "values": {"formation_energy_eV_per_atom": -0.241, "energy_above_hull_meV_per_atom": 79, "cohesive_energy_eV_per_atom": 5.42, "band_gap_eV": 0.0, "states_at_fermi_level_per_eV_per_atom": 0.61, "unenhanced_sommerfeld_coefficient_mJ_per_K2_per_mol_of_atoms": 1.44, "density_g_per_cm3": 11.11, "volume_Å3_per_atom": 18.01, "magnetic_order": "none", "formation_energy_with_spin_orbit_eV_per_atom": -0.23, "band_gap_with_spin_orbit_eV": 0.0, "states_at_fermi_level_with_spin_orbit_per_eV_per_atom": 0.57, "dimensions_of_bonding": 3, "is_polar": false, "nearest_neighbours_Å": {"Ir–Ge": 2.42}, "neighbours": {"Ir": "6 Ge (3 at 2.42 and 3 at 2.56 Å) and 1 Ir at 2.78 Å", "Ge": "4 Ir (2 at 2.42 and 2 at 2.56 Å)"}, "shortest_distances_of_other_pairs_Å": {"Ge–Ge": 3.4}, "lowest_mixture_of_other_formulas": [{"formula": "Ir4Ge5", "space_group": "P-4c2", "share_of_atoms": 0.9, "formation_energy_eV_per_atom": -0.355, "structure_is_from": "the Materials Project"}, {"formula": "Ge", "share_of_atoms": 0.1}], "energy_above_that_mixture_meV_per_atom": 79}, "notes_on_the_results": {"notes": ["No lower state came from starting with parallel or opposed spins."]}, "run_times": {"relaxation_and_ground_state": ["The learned potential PET-MAD, first guess at the structure, which DFT may not use (10 atoms): 10 s on 4 vCPUs (AMD EPYC).", "Our DFT code, r²SCAN single point, 7 runs: from 9 s (10 atoms, 4×4×4 k-mesh, spin-polarised) to 88 s (20 atoms, 108 k-points, spin-polarised, light settings) on 4 vCPUs, summing to 2.8 min.", "Our DFT code, r²SCAN single point, 2 runs (10 atoms, 6×6×6 k-mesh, spin-polarised, light settings): 3 s each on one H100 GPU.", "Our DFT code, r²SCAN single point, 2 runs: 5 s (10 atoms, 8×8×8 k-mesh) and 10 s (20 atoms, 108 k-points, spin-polarised, light settings) on 16 vCPUs (AMD EPYC).", "Our DFT code, r²SCAN relaxation (10 atoms, 6×6×6 k-mesh, 7 steps): 21 s on 4 vCPUs (Intel Xeon Platinum 8259CL).", "Our DFT code, r²SCAN relaxation (10 atoms, 8×8×8 k-mesh, 5 steps): 3 s on one H100 GPU.", "Our DFT code, r²SCAN single point with band energies (10 atoms, 320 k-points, bands at 162 k-points): 52 s on 4 vCPUs (Intel Xeon Platinum 8259CL).", "Our DFT code, r²SCAN single point with density of states (10 atoms, 100 k-points, 800-point k-mesh for the density of states): 7 s on 16 vCPUs (AMD EPYC).", "Our DFT code, r²SCAN+SOC single point with density of states (10 atoms, 100 k-points, 800-point k-mesh for the density of states): 3 s on one H100 GPU.", "Together these used 23 vCPU-minutes and 12 s of an H100."]}}